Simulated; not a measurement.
{"formula": "Sr4GaP", "space_group": "Cmmm", "property": "magnetic ground state among collinear orders", "method": {"name": "r²SCAN", "program": "dft", "known_error": "On metals with no moment on V to Ni or in an f shell in our tests, it told rightly whether a magnet has a net moment or is an antiferromagnet in 4 of 7, gave moments to 7 of 18 that have no magnetic order, and made weak magnets' moments several times too large. Its competing phases and elements may have used any of our builds. Put on one zero, their energies agreed within 0.13 meV per atom in nine of ten, but about one magnetic run in fifty ended in another state."}, "notes": ["The moments are spins alone, and a site's is that within a sphere whose radius is about 0.4 of its atom's shortest bond.", "The polarisation is averaged over about 0.1 eV."], "caution": "Some of these results are doubtful; see the notes after them.", "structure": {"cell": {"a": 10.51, "b": 10.526, "c": 4.579}, "sites": [["Sr", "4g", 0.2886, 0, 0], ["Sr", "4j", 0, 0.1931, 0.5], ["Ga", "2c", 0.5, 0, 0.5], ["P", "2a", 0, 0, 0]], "relaxed_in": "r²SCAN", "starting_structure": "a calculated one from the Open Quantum Materials Database"}, "values": {"magnetic_order": "ferromagnetic", "kind_of_order_is_decided_in_this_method": false, "net_moment_μB_per_formula_unit": 0.33, "magnetisation_T": 0.015, "site_moments_μB": {"Ga": -0.12, "P": 0.03}, "spin_polarisation_at_fermi_level_percent": 48, "list_of_orders": [{"order": "parallel spins", "energy_meV_per_magnetic_atom": 0}, {"order": "no moments", "energy_meV_per_magnetic_atom": 13.5}]}, "ground_state": {"method": "r²SCAN", "program": "dft", "energy_above_hull_meV_per_atom": 78}, "notes_on_the_results": {"notes": ["By their coarse meshes of k-points, the list's energies can be several meV off.", "The crystal's relaxation began in space group Imma with 12 atoms in the primitive cell, and ended within 0.03 Å of the higher symmetry of space group Cmmm.", "The magnetic order is undecided, since no order with opposed spins was tried. The values are for parallel spins. DFT often gives a metal weak moments that the real one lacks, so this one's may not be real.", "This is the lowest state found from two collinear starts. The list's distances and energies, per Ga, are from rougher runs with fewer k-points, on the structure relaxed from parallel spins. With the two compared states relaxed and with the full k-points, the best other state lies 19.8 meV per Ga higher."]}}